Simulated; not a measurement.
{"formula": "CaNiRuGe2", "space_group": "I-4m2", "property": "optical response and colour of a metal", "method": {"name": "r²SCAN", "program": "dft", "known_error": "In our tests on 21 metals, its reflectance near 633 nm missed the measured one by 4 percentage points in the median, but by 19 to 28 in copper, TiN and AuAl₂, and in an earlier test by 38 in VN."}, "notes": ["The spectrum is that of independent particles, without local fields or spin–orbit coupling. The free electrons' damping isn't calculated, but taken as 0.1 eV. The transitions between bands are smeared by 0.1 eV, and their lifetimes, which would smooth peaks and dips, are left out.", "A reflectance is a flat surface's at normal incidence, and the colour is that of its mirror reflection in daylight. They and ε are means over polarisations. The film is free-standing and has that mean ε, and the sunlight is AM1.5G. The sphere is far smaller than the wavelength, and a value for a range is a mean over photon energy. The dip is the lowest clear local minimum from 390 to 750 nm, and its place is only rough.", "The lowest plasmon is taken as the first energy at which ε₁ rises through zero with an ε₂ under 2, or under 5 if that zero is sharp. The strongest peak of energy loss can lie far higher. Over 8 eV ε₁ often grazes zero, so the plasmon can be many eV wide, and another zero could have counted. Its energy hasn't been tested against measurement."], "structure": {"cell": {"a": 4.033, "c": 10.527}, "sites": [["Ca", "2a", 0, 0, 0], ["Ni", "2c", 0, 0.5, 0.25], ["Ru", "2d", 0, 0.5, 0.75], ["Ge", "4e", 0, 0, 0.3728]], "relaxed_in": "r²SCAN", "starting_structure": "a calculated one from the Open Quantum Materials Database"}, "values": {"unscreened_plasma_energy_of_free_electrons_eV": 4.05, "least_unscreened_plasma_energy_over_polarisations_eV": 3.74, "polarisation_of_plasmon_and_onset": "along c", "lowest_plasmon_eV": 16.19, "interband_onset_eV": null, "reflectance_percent": {"450 nm": 41, "550 nm": 44, "633 nm": 47, "650 nm": 48}, "permittivity_at_633_nm": {"ε1": 0.66, "ε2": 14}, "dip_in_reflectance": {"wavelength_nm": 490, "reflectance_percent": 36}, "interband_ε2": {"0.5 eV": 31, "0.75 eV": 24, "1 eV": 20, "1.25 eV": 23, "1.5 eV": 23, "2 eV": 14, "3 eV": 13, "5 eV": 6.0}, "colour_CIELAB": {"L*": 72, "a*": 5, "b*": 4, "C*": 7}, "sunlight_absorbed_by_an_opaque_piece_percent": 48, "daylight_through_a_10_nm_film_percent": 35, "width_of_hyperbolic_range_eV": 0.0, "absorption_of_a_small_sphere_in_water_um2_per_um3": {"400 to 700 nm": 16, "700 to 1350 nm": 6.9}, "mean_interband_ε2_from_800_to_2500_nm": 24}, "ground_state": {"method": "r²SCAN", "program": "dft", "energy_above_hull_meV_per_atom": 0, "magnetic_order": "none"}, "notes_on_the_results": {"notes": ["The free electrons' plasma energy is 4.05 eV (3.7 across c and 4.6 along c). The plasmon is given for light polarised along c, where the crystal conducts best. That polarisation's ε₁ first rises through zero at 1.71 eV, but with an ε₂ of 11 that is too damped to count as a plasmon. The lowest zero that is sharp, or has little loss, is the plasmon at 16.19 eV.", "Up to 8 eV, the mean ε₂ of the transitions between bands has local peaks of 32 at 0.6 eV, 24 at 1.4 eV and 15 at 3.1 eV. For light polarised along c, the ε₂ of the transitions between bands is already over 1 at 0.3 eV, the lowest energy that is looked at, so no onset is given. A clear window, in which it stays under 1 just above the plasmon, is looked for only where the plasmon lies under 5 eV.", "At 633 nm, depending on the polarisation, it reflects 50% across c and 41% along c, a contrast of 8 points by the unrounded values.", "Between 0.5 and 5 eV, a small sphere of it in water absorbs with its most prominent peak at 2.32 eV, where its cross-section for each volume is 19 μm² per μm³ and ε is 2.6 + 5.0i for the polarisation that absorbs most. By 5 eV that cross-section has risen further, to 57. The sphere's plasmon needs ε₁ near −3.5 and a small ε₂.", "From 5.72 eV to 7.28 eV, ε₁ is negative for one polarisation and positive for another, and that is the widest of several such stretches. But to count as hyperbolic it has to be larger in size than ε₂ in both, and no such range is 0.05 eV wide. Within that stretch it comes nearest at 6.91 eV, where ε is 1.1 + 6.3i across c and −1.2 + 6.8i along c."]}, "run_times": {"this_property": ["r²SCAN single point with independent-particle optics (5 atoms, 800 k-points, 41 empty bands, k·p interpolation between the k-points): 5.8 min on 4 vCPUs (AMD EPYC)."]}}